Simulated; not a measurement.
{"formula": "Ca3PBr3", "space_group": "I4_132", "property": "electric field gradients and quadrupole couplings", "method": {"name": "r²SCAN+rVV10", "program": "our DFT code", "known_error": "In our tests on 74 crystals, 83 quadrupole couplings of various elements lay typically 10% from the measured ones, and within 25% four times in five, though small ones can be far off."}, "notes": ["The gradients are for atoms at rest. Vzz is the tensor's principal value of largest size. A coupling is the size of eQVzz/h, for the isotope's tabulated quadrupole moment Q (Stone, IAEA, INDC(NDS)-0833, 2021).", "The remaining notes are on the crystal's structure and ground state.", "The gap in r²SCAN+rVV10 is typically 20 to 30% too narrow, by our tests."], "values": {"sites": {"Ca": {"Vzz_1e21_V_per_m2": 1.6, "asymmetry": 0.68, "isotope": "43Ca", "quadrupole_coupling_size_MHz": 1.58, "highest_NQR_line_MHz": 0.321}, "P": {"Vzz_1e21_V_per_m2": 0.31, "asymmetry": 0.0}, "Br": {"Vzz_1e21_V_per_m2": 6.05, "asymmetry": 0.01, "Vzz_axis": "towards a neighbouring Ca", "isotope": "79Br", "quadrupole_coupling_size_MHz": 45.2, "highest_NQR_line_MHz": 22.6}}}, "structure": {"cell": {"a": 11.709}, "sites": [["Ca", "24g", 0.125, 0.1159, 0.3659], ["P", "8a", 0.125, 0.125, 0.125], ["Br", "24h", 0.125, 0.3772, 0.8728]], "relaxed_in": "r²SCAN+rVV10", "starting_structure": "a guess, made by putting other elements into another crystal's structure, and relaxing or resizing it with learned potentials"}, "ground_state": {"method": "r²SCAN+rVV10", "program": "our DFT code", "energy_above_hull_meV_per_atom": 0, "magnetic_order": "none"}, "notes_on_the_results": {"notes": ["Among the atoms of Br, Vzz lies along 12 different directions.", "By Löwdin's projections, Br's p orbital along the axis of Vzz holds 1.80 electrons, and the two across it 1.84 each on average. These counts move charge from anions to cations, so they compare only between sites with like neighbours, and to about 0.03 electron. In our tests an imbalance of under 0.2 electron followed the gradient poorly.", "The remaining notes are on the crystal's structure and ground state.", "An estimate puts this formula's other structure higher. It rests on a stored DFT result in ABINIT's r²SCAN, shifted by a fit to the scale of our DFT code's r²SCAN+rVV10. Only the shift depends on a structure that a learned potential relaxed."]}, "run_times": {"this_property": ["Our DFT code, r²SCAN+rVV10 single point with electric field gradients (28 atoms, 4×4×4 k-mesh): 24 s on 16 vCPUs (Intel Xeon).", "Our DFT code, r²SCAN+rVV10 single point (28 atoms, 4×4×4 k-mesh): 19 s on 16 vCPUs (Intel Xeon).", "Together these used 11 vCPU-minutes."]}}